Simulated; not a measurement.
{"formula": "Y3Sc2Al3O12", "space_group": "Ia-3d", "property": "relaxed structure and ground state", "method": {"name": "r²SCAN", "program": "dft", "in_general": "The crystal is relaxed with density functional theory in a plane-wave PAW code, using r²SCAN, a meta-GGA functional, with spin. DFT starts from a learned potential's guess (PET-MAD or PET-OMat) where that lies near the starting structure, and from the starting structure too where the guess goes far. A few collinear magnetic orders are tried wherever a moment survives, and the relaxation keeps the starting symmetry unless such an order lowers it. All this is at 0 K, for perfectly ordered crystals, without zero-point energy, spin–orbit coupling, a Hubbard U or long-range dispersion forces."}, "structure": {"cell": {"a": 12.333}, "sites": [["Y", "24c", 0.125, 0, 0.25], ["Sc", "16a", 0, 0, 0], ["Al", "24d", 0.375, 0, 0.25], ["O", "96h", 0.0315, 0.0568, 0.6568]], "relaxed_in": "r²SCAN", "starting_structure": "a calculated one from the Materials Project", "before_relaxation": {"space_group": "Ia-3d", "cell": {"a": 12.447}, "sites": [["Y", "24c", 0.125, 0, 0.25], ["Sc", "16a", 0, 0, 0], ["Al", "24d", 0.375, 0, 0.25], ["O", "96h", 0.0313, 0.0565, 0.6568]]}}, "values": {"volume_Å3_per_atom": 11.72, "density_g_per_cm3": 4.46, "formation_energy_eV_per_atom": -3.707, "cohesive_energy_eV_per_atom": 6.97, "band_gap_eV": 4.96, "least_direct_gap_eV": 4.96, "magnetic_order": "none"}, "notes_on_the_results": {"notes": ["Relaxed Y₃Sc₂Al₃O₁₂: space group Ia-3d, 80 atoms in the primitive cell, 11.72 Å³ per atom, 4.46 g/cm³", "Neighbours: Y has 8 O (4 at 2.35 and 4 at 2.45 Å). Sc has 6 O at 2.09 Å [ScO₆ octahedron, angles 86 to 94°]. Al has 4 O at 1.77 Å [AlO₄ tetrahedron, angles 99 to 115°]. O has 1 Al at 1.77 Å, 1 Sc at 2.09 Å (Al–O–Sc 126°) and 2 Y at 2.35 and 2.45 Å. The shortest Y–Al distance is 3.08 Å, Y–Sc 3.45 Å, Sc–Al 3.45 Å, Y–Y 3.78 Å and Al–Al 3.78 Å.", "Formation energy: −3.707 eV per atom, from hcp Y (space group P6_3/mmc, ferromagnetic in r²SCAN, unlike the real metal; the moments lower it by about 40 meV per atom), hcp Sc (space group P6_3/mmc, ferromagnetic in r²SCAN, unlike the real metal; the moments lower it by about 40 meV per atom), fcc Al (space group Fm-3m) and O₂ molecules.", "Magnetism: no moments survive from a start with parallel spins.", "Band gap (r²SCAN): 4.96 eV, direct, at Γ."]}, "run_times": {"this_calculation": ["The learned potential PET-MAD, first guess at the structure, which DFT may not use (80 atoms): 20 s on 4 vCPUs (AMD EPYC).", "r²SCAN single point, 2 runs (80 atoms): 16 s (4×4×4 k-mesh) and 21 s (3×3×3 k-mesh, spin-polarised) on 16 vCPUs (AMD EPYC).", "r²SCAN relaxation (80 atoms, 3×3×3 k-mesh, 5 steps): 21 s on 16 vCPUs (AMD EPYC).", "r²SCAN single point with band energies, 2 runs (80 atoms, 3×3×3 k-mesh): 14 s (bands at 2 k-points) and 24 s (bands at 8 k-points) on 16 vCPUs (AMD EPYC).", "Together these used 27 vCPU-minutes."]}}